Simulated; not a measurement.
{"formula": "SrMg5Au2", "space_group": "Immm", "property": "Mössbauer parameters", "of": {"nucleus": "197Au"}, "method": {"name": "r²SCAN", "program": "dft", "known_error": "Those of linear gold(I) were 11 to 38% too small, and those of square-planar gold(III) up to 1.9 mm/s off, most of all where the measured one is near zero."}, "notes": ["Spin–orbit coupling is left out, which can move the gradients at and beside Au. In our tests it moved some heavy elements' by next to nothing, and Bi's in Bi₂Se₃ by over half.", "The line was fitted to shifts from −1.47 to +2.45 mm/s, so one outside that range may be further off."], "values": {"sites": {"Au": {"isomer_shift_mm_per_s": null, "quadrupole_splitting_mm_per_s": -0.68, "Vzz_1e21_V_per_m2": -6.33, "asymmetry": 0.23, "Vzz_axis": "along b"}}}, "structure": {"cell": {"a": 4.359, "b": 8.275, "c": 10.519}, "sites": [["Sr", "2a", 0, 0, 0], ["Mg", "2d", 0.5, 0, 0.5], ["Mg", "8l", 0, 0.1846, 0.3376], ["Au", "4j", 0.5, 0, 0.245]], "relaxed_in": "r²SCAN", "starting_structure": "a calculated one from the Alexandria database"}, "ground_state": {"method": "r²SCAN", "program": "dft", "energy_above_hull_meV_per_atom": 13, "magnetic_order": "none"}, "notes_on_the_results": {"notes": ["The parameters are for atoms at rest. Velocities are for the γ ray of 77.3 keV. The splitting has the sign of eQVzz, for the ground level's tabulated quadrupole moment Q of +547 mb (Stone, IAEA, INDC(NDS)-0833, 2021).", "At Au the isomer shift comes out as +6.04 mm/s.", "By Löwdin's projections in the DFT code, Au's d orbitals hold 9.81 electrons, and dxy + dx²−y² − (dxz + dyz)/2 − dz² is 0.00, with z along the axis of Vzz. These counts move charge from anions to cations, so they compare only between sites with like neighbours, and to about 0.03 electron. A positive imbalance makes Vzz more positive, but uneven p orbitals, which aren't counted, often outweigh it.", "The isomer shift is against a source in Pt, from the density at the nucleus by a straight line that is fitted to the measured shifts of 12 sites. It misses those by nearly a fifth of their range, so the shift isn't given as a value."]}, "run_times": {"this_property": ["r²SCAN single point with electric field gradients (8 atoms, 2,160 k-points): 70 s on 4 vCPUs (Intel Xeon).", "r²SCAN single point with electric field gradients on a coarser k-mesh as a check (8 atoms, 1,080 k-points): 84 s on 4 vCPUs (Intel Xeon).", "r²SCAN single point (8 atoms, 540 k-points): 26 s on 4 vCPUs (AMD EPYC).", "Together these used 12 vCPU-minutes."]}}